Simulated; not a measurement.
{"formula": "CsLi(NH2)2", "space_group": "P6_222", "property": "elastic stiffness", "method": {"name": "r²SCAN, from the stresses under strains of about 1% with the atoms relaxed, at 0 K", "program": "dft", "known_error": "In our tests of r²SCAN on semiconductors and insulators without moments, the bulk modulus was typically 6% from the measured one (167 crystals), and the shear modulus 4%, mostly too high (57)."}, "notes": ["The constants are the independent ones, in Voigt's notation, with x along a and y in the plane of a and b.", "The first three moduli are a polycrystal's, as Hill's means of Reuss's and Voigt's bounds, and they give the sound speeds and the Debye temperature. The hydrostatic bulk modulus is a single crystal's, in the limit of zero pressure. The minimum conductivity is Cahill's estimate of what vibrations alone would carry in the same solid fully disordered, at high temperature, and isn't the crystal's.", "An elastically stable crystal can still have unstable vibrations.", "The remaining notes are on the crystal's structure and ground state.", "The gap in r²SCAN is typically 20 to 30% too narrow, by our tests."], "values": {"bulk_modulus_GPa": 20.5, "shear_modulus_GPa": 9.5, "young_modulus_GPa": 24.6, "poisson_ratio": 0.3, "elastically_stable": true, "elastic_constants_GPa": {"C11": 29.3, "C12": 13.6, "C13": 12.7, "C33": 53.0, "C44": 8.6}, "density_g_per_cm3": 2.98, "hydrostatic_bulk_modulus_GPa": 19.8, "bulk_modulus_bounds_GPa": [19.8, 21.1], "shear_modulus_bounds_GPa": [9.1, 9.9], "universal_anisotropy_index": 0.49, "bulk_over_shear_modulus": 2.16, "young_moduli_along_x_y_z_GPa": [22.0, 22.0, 45.5], "linear_compressibilities_along_x_y_z_per_TPa": [20.7, 20.7, 8.97], "longitudinal_sound_speed_km_per_s": 3.33, "transverse_sound_speed_km_per_s": 1.78, "mean_sound_speed_km_per_s": 1.99, "debye_temperature_K": 259, "minimum_lattice_thermal_conductivity_W_per_m_K": 0.73}, "structure": {"cell": {"a": 6.319, "c": 8.3}, "sites": [["Cs", "3c", 0.5, 0, 0], ["Li", "3b", 0, 0, 0.5], ["N", "6i", 0.1439, 0.2878, 0], ["H", "12k", 0.0957, 0.4039, 0.052]], "relaxed_in": "r²SCAN", "starting_structure": "a calculated one from the Materials Project"}, "ground_state": {"method": "r²SCAN", "program": "dft", "energy_above_hull_meV_per_atom": 0, "magnetic_order": "none"}, "run_times": {"this_property": ["r²SCAN relaxation in a fixed cell for the elastic constants, 5 runs (24 atoms, 100 k-points): from 9 s (1 step) to 30 s (7 steps) on 16 vCPUs (AMD EPYC), summing to 93 s."]}}